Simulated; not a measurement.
{"pair": "C–Re", "atomic_numbers": [6, 75], "series": ["Short-range repulsion between C and another atom", "Short-range repulsion between Re and another atom"], "about": "The energy of two neutral atoms as they're pushed together, over that of the separate atoms in the same method. It sets how an ion scatters and slows in plasma etching, sputtering and implantation. Each value is that of the lowest electronic state found with the nuclei at rest. A real collision can be too fast to stay in that state, and can eject electrons, and in a solid the neighbours change the last few eV.", "method": "All-electron calculations in PySCF, spin-unrestricted, with scalar relativity (spin-free X2C), Gaussian nuclei, density fitting and no spin–orbit coupling. The basis is Dyall's uncontracted all-electron triple-zeta one, to which we added even-tempered diffuse functions, and d and f functions in its gaps. It has no counterpoise correction. Of the functionals, r²SCAN is the main one, and only ωB97M-V has a term for dispersion.", "search": "At each distance r²SCAN searched the spins and the numbers of filled σ, π, δ and φ orbitals, in the like double-zeta basis, with real orbitals and the symmetry C2v. It moved one electron at a time, tried the neighbouring distances' configurations and orbitals, and tried opposite spins on the two atoms. The other methods ranked up to twelve of its configurations within 2 eV of its lowest, in that basis. Its own lowest few and each of theirs were then run in the triple-zeta basis, where each method gives its lowest. They all start from r²SCAN's orbitals, so they can miss a state that it puts higher or lacks, as where Hartree–Fock would part the two spins further, or slide into another of the same symmetry. No solution's stability was tested, so one may be a saddle point, and too high. For each free atom, up to eight within 2 eV were run in every method. A d-block atom was also run from every high-spin filling of its s and d orbitals, and of their hybrids. Under about 100 eV, Hartree–Fock then made a like search of its own for the pair, and gives the lower of its two results. MP2 and CCSD(T) weren't run on that search's states.", "correlated_methods": "CCSD(T) is unrestricted MP2 in the triple-zeta basis, plus the difference between CCSD(T) and MP2 in the double-zeta one, without its highest empty orbitals. For the pair it's the lowest over the configurations that are lowest in r²SCAN, ωB97M-V or MP2. A run with an amplitude over 0.6 has broken down, and isn't counted, for the pair or for an atom. CCSD(T) also needs the same Hartree–Fock determinant in both bases. So under 100 eV it isn't given where a jump in the difference between their MP2 correlation energies suggests otherwise, as at about 0.2% of points. MP2 and CCSD(T) correlate the outer 33 of the 81 electrons, and are given only at distances where a gap still lies between those and the rest. In MP2 tests of four heavy pairs that freeze shallow shells, that raised the repulsion by up to 4% at 20 to 110 eV, and by up to 16% at a few eV.", "formulas": "ZBL, Kr–C and Molière aren't calculations of this pair. They're the general screened Coulomb formulas that simulators of sputtering and implantation use, with the last two on Firsov's screening length, as in SDTrimSP's manual (Mutzke et al., report IPP 2019-02).", "numerical_checks": "A sample of 89 pairs was searched again, about twice as widely. Atoms with open d shells are the hardest to search, and there is one such atom in 39 of those pairs, and two in 14. Of the sample's 1845 distances, the second search was over 0.05 eV lower at 5 (at worst by 0.08 eV, for Mg–La at 2.2 Å, or 4% of its energy of 2.11 eV), and the first at 4 (at worst by 0.12 eV, for Br–Zr at 2 Å, or 7.1% of its energy of -1.67 eV). At 24 test geometries of 12 pairs, a much finer grid, exact integrals on the same density, and dropping fewer nearly dependent functions each moved r²SCAN's repulsion by at most 0.004 eV, and at most 0.7%.", "lab_check": "This sort of pair hasn't been checked against measurements, which we have only for pairs of noble gases. Pairs of noble gases missed our check against 26 curves of 14 pairs, which were fitted to the scattering of fast beams between 1954 and 1974, and mostly come from one review (Leonas, Sov. Phys. Usp. 15, 266 (1973)). At the middles of those curves, from 0.4 to 78 eV, r²SCAN's closest approach is off by a mean 5.4% (the mark was 5%, the signed mean is +3.7% and the worst 13%), CCSD(T)'s by 5.4% and the ZBL formula's by 9.7%. In its changes between pairs, of a mean 0.61 Å, r²SCAN is off by 21% (the mark was a third), with the right sign in 219 of the 222 over 0.1 Å.", "doubts": ["All the methods lack spin–orbit coupling, which is strong in Re. In rough tests of six pairs with W, Pt, Pb or Bi (smeared r²SCAN without spin, in the double-zeta basis), it raised the repulsion by 8 to 48% at 2 to 5 eV, and moved it by up to 5% near 35 eV, and by at most 0.6% over 200 eV. So the last few eV are probably too low, and the free atom's spin needn't be the real one's."], "free_atoms_in_r²SCAN": {"C": {"spin": 2, "highest_filled_level_eV": -6.57}, "Re": {"spin": 5, "highest_filled_level_eV": -4.91}}, "energies_eV": [{"distance_Å": 0.2, "r²SCAN": 7129.4, "LDA": 7124.1, "PBE0": 7128.3, "ωB97M-V": 7129.4, "Hartree–Fock": 7127.4, "MP2": 7126.7, "CCSD(T)": 7127.3, "ZBL": 8093.8, "Kr–C": 7576.7, "Molière": 7384.1}, {"distance_Å": 0.25, "r²SCAN": 4349.8, "LDA": 4344.5, "PBE0": 4349.4, "ωB97M-V": 4350.8, "Hartree–Fock": 4350.1, "MP2": 4349.1, "CCSD(T)": 4349.7, "ZBL": 4997.8, "Kr–C": 4679.9, "Molière": 4676.2}, {"distance_Å": 0.3, "r²SCAN": 2837.0, "LDA": 2831.5, "PBE0": 2837.2, "ωB97M-V": 2838.8, "Hartree–Fock": 2840.4, "MP2": 2837.4, "CCSD(T)": 2838.7, "ZBL": 3265.9, "Kr–C": 3059.8, "Molière": 3163.8}, {"distance_Å": 0.35, "r²SCAN": 1913.6, "LDA": 1908.4, "PBE0": 1914.0, "ωB97M-V": 1915.4, "Hartree–Fock": 1918.4, "MP2": 1913.3, "CCSD(T)": 1914.9, "ZBL": 2225.7, "Kr–C": 2083.1, "Molière": 2240.3}, {"distance_Å": 0.4, "r²SCAN": 1322.9, "LDA": 1318.3, "PBE0": 1323.3, "ωB97M-V": 1324.4, "Hartree–Fock": 1327.6, "MP2": 1321.7, "CCSD(T)": 1323.6, "ZBL": 1567.5, "Kr–C": 1462.7, "Molière": 1638.2}, {"distance_Å": 0.45, "r²SCAN": 938.8, "LDA": 934.4, "PBE0": 939.1, "ωB97M-V": 940.1, "Hartree–Fock": 943.3, "MP2": 937.4, "CCSD(T)": 939.2, "ZBL": 1133.6, "Kr–C": 1052.7, "Molière": 1225.9}, {"distance_Å": 0.5, "r²SCAN": 682.4, "LDA": 678.2, "PBE0": 682.7, "ωB97M-V": 683.6, "Hartree–Fock": 687.0, "MP2": 681.2, "CCSD(T)": 682.9, "ZBL": 837.8, "Kr–C": 773.4, "Molière": 933.3}, {"distance_Å": 0.6, "r²SCAN": 378.1, "LDA": 374.1, "PBE0": 378.3, "ωB97M-V": 379.0, "Hartree–Fock": 382.9, "MP2": 377.4, "CCSD(T)": 378.9, "ZBL": 481.7, "Kr–C": 438.6, "Molière": 560.9}, {"distance_Å": 0.7, "r²SCAN": 215.1, "LDA": 211.4, "PBE0": 215.1, "ωB97M-V": 215.7, "Hartree–Fock": 219.7, "MP2": 214.6, "CCSD(T)": 215.9, "ZBL": 291.8, "Kr–C": 261.9, "Molière": 348.5}, {"distance_Å": 0.8, "r²SCAN": 123.8, "LDA": 120.8, "PBE0": 124.0, "ωB97M-V": 124.5, "Hartree–Fock": 127.8, "MP2": 123.8, "CCSD(T)": 124.9, "ZBL": 183.7, "Kr–C": 162.6, "Molière": 221.4}, {"distance_Å": 0.9, "r²SCAN": 70.16, "LDA": 67.72, "PBE0": 70.28, "ωB97M-V": 70.67, "Hartree–Fock": 74.33, "MP2": 69.96, "CCSD(T)": 71.16, "ZBL": 119.1, "Kr–C": 104.0, "Molière": 143.0}, {"distance_Å": 1.0, "r²SCAN": 38.49, "LDA": 36.29, "PBE0": 38.43, "ωB97M-V": 38.86, "Hartree–Fock": 42.08, "MP2": 38.33, "CCSD(T)": 39.32, "ZBL": 79.16, "Kr–C": 68.02, "Molière": 93.55}, {"distance_Å": 1.1, "r²SCAN": 19.43, "LDA": 17.43, "PBE0": 19.42, "ωB97M-V": 19.86, "Hartree–Fock": 23.18, "MP2": 19.36, "CCSD(T)": 20.33, "ZBL": 53.68, "Kr–C": 45.26, "Molière": 61.83}, {"distance_Å": 1.2, "r²SCAN": 7.998, "LDA": 6.121, "PBE0": 8.05, "ωB97M-V": 8.515, "Hartree–Fock": 12.02, "MP2": 7.94, "CCSD(T)": 8.923, "ZBL": 37.06, "Kr–C": 30.52, "Molière": 41.2}, {"distance_Å": 1.3, "r²SCAN": 1.149, "LDA": -0.638, "PBE0": 1.271, "ωB97M-V": 1.78, "Hartree–Fock": 5.469, "MP2": 1.041, "CCSD(T)": 2.067, "ZBL": 26.0, "Kr–C": 20.8, "Molière": 27.65}, {"distance_Å": 1.4, "r²SCAN": -2.826, "LDA": -4.535, "PBE0": -2.63, "ωB97M-V": -2.067, "Hartree–Fock": 1.768, "MP2": -2.986, "CCSD(T)": -1.935, "ZBL": 18.5, "Kr–C": 14.3, "Molière": 18.67}, {"distance_Å": 1.5, "r²SCAN": -4.962, "LDA": -6.592, "PBE0": -4.691, "ωB97M-V": -4.061, "Hartree–Fock": -0.198, "MP2": -4.946, "CCSD(T)": -4.093, "ZBL": 13.35, "Kr–C": 9.895, "Molière": 12.67}], "closest_approach": {"about": "The turning point of a head-on collision with that energy in the centre-of-mass frame, by interpolating each method's energies.", "values": [{"energy_eV": 1, "distance_Å": {"r²SCAN": 1.303, "LDA": 1.27, "PBE0": 1.305, "ωB97M-V": 1.316, "Hartree–Fock": 1.426, "MP2": 1.301, "CCSD(T)": 1.322, "ZBL": 2.444, "Kr–C": 2.151, "Molière": 2.179}, "formulas'_errors_in_%_of_r²SCAN's_distance": {"ZBL": 87.5, "Kr–C": 65.1, "Molière": 67.3}, "of_the_methods_but_Hartree–Fock": {"spread_in_%_of_r²SCAN's_distance": 4.0, "against_ZBL": "all stop the atoms closer together"}}, {"energy_eV": 3, "distance_Å": {"r²SCAN": 1.267, "LDA": 1.24, "PBE0": 1.269, "ωB97M-V": 1.277, "Hartree–Fock": 1.362, "MP2": 1.266, "CCSD(T)": 1.283, "ZBL": 2.011, "Kr–C": 1.834, "Molière": 1.881}, "formulas'_errors_in_%_of_r²SCAN's_distance": {"ZBL": 58.7, "Kr–C": 44.7, "Molière": 48.4}, "of_the_methods_but_Hartree–Fock": {"spread_in_%_of_r²SCAN's_distance": 3.4, "against_ZBL": "all stop the atoms closer together"}}, {"energy_eV": 10, "distance_Å": {"r²SCAN": 1.178, "LDA": 1.16, "PBE0": 1.179, "ωB97M-V": 1.184, "Hartree–Fock": 1.225, "MP2": 1.178, "CCSD(T)": 1.188, "ZBL": 1.592, "Kr–C": 1.497, "Molière": 1.562}, "formulas'_errors_in_%_of_r²SCAN's_distance": {"ZBL": 35.1, "Kr–C": 27.1, "Molière": 32.5}, "of_the_methods_but_Hartree–Fock": {"spread_in_%_of_r²SCAN's_distance": 2.4, "against_ZBL": "all stop the atoms closer together"}}, {"energy_eV": 30, "distance_Å": {"r²SCAN": 1.038, "LDA": 1.028, "PBE0": 1.038, "ωB97M-V": 1.04, "Hartree–Fock": 1.058, "MP2": 1.038, "CCSD(T)": 1.043, "ZBL": 1.259, "Kr–C": 1.204, "Molière": 1.279}, "formulas'_errors_in_%_of_r²SCAN's_distance": {"ZBL": 21.2, "Kr–C": 16.0, "Molière": 23.2}, "of_the_methods_but_Hartree–Fock": {"spread_in_%_of_r²SCAN's_distance": 1.4, "against_ZBL": "all stop the atoms closer together"}}, {"energy_eV": 100, "distance_Å": {"r²SCAN": 0.838, "LDA": 0.833, "PBE0": 0.838, "ωB97M-V": 0.839, "Hartree–Fock": 0.846, "MP2": 0.838, "CCSD(T)": 0.84, "ZBL": 0.942, "Kr–C": 0.909, "Molière": 0.984}, "formulas'_errors_in_%_of_r²SCAN's_distance": {"ZBL": 12.4, "Kr–C": 8.5, "Molière": 17.4}, "of_the_methods_but_Hartree–Fock": {"spread_in_%_of_r²SCAN's_distance": 0.8, "against_ZBL": "all stop the atoms closer together"}}, {"energy_eV": 300, "distance_Å": {"r²SCAN": 0.641, "LDA": 0.638, "PBE0": 0.641, "ωB97M-V": 0.641, "Hartree–Fock": 0.643, "MP2": 0.64, "CCSD(T)": 0.641, "ZBL": 0.694, "Kr–C": 0.673, "Molière": 0.733}, "formulas'_errors_in_%_of_r²SCAN's_distance": {"ZBL": 8.4, "Kr–C": 5.0, "Molière": 14.3}, "of_the_methods_but_Hartree–Fock": {"spread_in_%_of_r²SCAN's_distance": 0.4, "against_ZBL": "all stop the atoms closer together"}}, {"energy_eV": 1000, "distance_Å": {"r²SCAN": 0.4405, "LDA": 0.4398, "PBE0": 0.4406, "ωB97M-V": 0.4407, "Hartree–Fock": 0.4412, "MP2": 0.4403, "CCSD(T)": 0.4406, "ZBL": 0.4703, "Kr–C": 0.4581, "Molière": 0.4871}, "formulas'_errors_in_%_of_r²SCAN's_distance": {"ZBL": 6.8, "Kr–C": 4.0, "Molière": 10.6}, "of_the_methods_but_Hartree–Fock": {"spread_in_%_of_r²SCAN's_distance": 0.2, "against_ZBL": "all stop the atoms closer together"}}, {"energy_eV": 3000, "distance_Å": {"r²SCAN": 0.2932, "LDA": 0.293, "PBE0": 0.2932, "ωB97M-V": 0.2933, "Hartree–Fock": 0.2933, "MP2": 0.2932, "CCSD(T)": 0.2932, "ZBL": 0.3107, "Kr–C": 0.3025, "Molière": 0.3073}, "formulas'_errors_in_%_of_r²SCAN's_distance": {"ZBL": 6.0, "Kr–C": 3.2, "Molière": 4.8}, "of_the_methods_but_Hartree–Fock": {"spread_in_%_of_r²SCAN's_distance": 0.1, "against_ZBL": "all stop the atoms closer together"}}]}, "momentum_transfer_cross_section": {"about": "The classical scattering integral of 1 − cos θ over the impact area, at that energy in the centre-of-mass frame, by our own quadrature. A calculated curve counts only where it's positive, so the pair's attraction is left out. The nuclear stopping is the energy that the moving atom loses to one at rest, integrated over the impact area, and so is that area times half its loss in a head-on collision. It's for the elements' mean masses, and leaves out electronic stopping.", "values": [{"energy_eV": 100, "area_Å²": {"r²SCAN": 2.58, "LDA": 2.54, "PBE0": 2.58, "ωB97M-V": 2.58, "Hartree–Fock": 2.62, "MP2": 2.57, "CCSD(T)": 2.59, "ZBL": 3.34, "Kr–C": 3.11, "Molière": 3.6}, "formulas'_errors_in_%_of_r²SCAN's_area": {"ZBL": 29.8, "Kr–C": 20.6, "Molière": 39.6}, "nuclear_stopping": {"C on Re": {"energy_in_the_laboratory_eV": 106, "eV_Å²": {"r²SCAN": 31.2, "ZBL": 40.5}}, "Re on C": {"energy_in_the_laboratory_eV": 1650, "eV_Å²": {"r²SCAN": 484.0, "ZBL": 628.0}}}}, {"energy_eV": 300, "area_Å²": {"r²SCAN": 1.58, "LDA": 1.57, "PBE0": 1.58, "ωB97M-V": 1.59, "Hartree–Fock": 1.6, "MP2": 1.58, "CCSD(T)": 1.59, "ZBL": 1.88, "Kr–C": 1.76, "Molière": 2.09}, "formulas'_errors_in_%_of_r²SCAN's_area": {"ZBL": 18.8, "Kr–C": 11.4, "Molière": 32.0}, "nuclear_stopping": {"C on Re": {"energy_in_the_laboratory_eV": 319, "eV_Å²": {"r²SCAN": 57.6, "ZBL": 68.4}}, "Re on C": {"energy_in_the_laboratory_eV": 4951, "eV_Å²": {"r²SCAN": 892.0, "ZBL": 1060.0}}}}, {"energy_eV": 1000, "area_Å²": {"r²SCAN": 0.794, "LDA": 0.79, "PBE0": 0.794, "ωB97M-V": 0.794, "Hartree–Fock": 0.796, "MP2": 0.793, "CCSD(T)": 0.794, "ZBL": 0.906, "Kr–C": 0.857, "Molière": 0.997}, "formulas'_errors_in_%_of_r²SCAN's_area": {"ZBL": 14.2, "Kr–C": 8.0, "Molière": 25.7}, "nuclear_stopping": {"C on Re": {"energy_in_the_laboratory_eV": 1065, "eV_Å²": {"r²SCAN": 96.2, "ZBL": 110.0}}, "Re on C": {"energy_in_the_laboratory_eV": 16503, "eV_Å²": {"r²SCAN": 1490.0, "ZBL": 1700.0}}}}, {"energy_eV": 3000, "area_Å²": {"r²SCAN": 0.372, "LDA": 0.372, "PBE0": 0.372, "ωB97M-V": 0.373, "Hartree–Fock": 0.373, "MP2": 0.372, "CCSD(T)": 0.372, "ZBL": 0.418, "Kr–C": 0.397, "Molière": 0.43}, "formulas'_errors_in_%_of_r²SCAN's_area": {"ZBL": 12.3, "Kr–C": 6.6, "Molière": 15.6}, "nuclear_stopping": {"C on Re": {"energy_in_the_laboratory_eV": 3194, "eV_Å²": {"r²SCAN": 135.0, "ZBL": 152.0}}, "Re on C": {"energy_in_the_laboratory_eV": 49509, "eV_Å²": {"r²SCAN": 2100.0, "ZBL": 2360.0}}}}]}, "electronic_states": {"about": "In r²SCAN. The screening is the energy as a share of the bare nuclei's repulsion. The spin is the excess of electrons with one spin over those with the other, or 2S. Where S² is well over S(S + 1), the determinant mixes several spin states, and its spin needn't be the true ground state's. Other methods' spins are given where their lowest configuration's differs. A dipole is positive if the second atom's end is. The next configuration's energy is over the lowest's, and is given only where one that was run lies within 1 eV. It has to differ in its numbers of σ, π, δ or φ electrons, or of doubly filled orbitals.", "values": [{"distance_Å": 0.2, "screening": 0.22, "electrons": "29 σ, 32 π, 16 δ, 4 φ", "spin": 1, "S²": 0.75, "highest_filled_level_eV": -3.13, "dipole_D": -0.97, "next_configuration_eV": 0.89, "starts_tried": 5}, {"distance_Å": 0.25, "screening": 0.168, "electrons": "29 σ, 32 π, 16 δ, 4 φ", "spin": 1, "S²": 0.75, "highest_filled_level_eV": -3.13, "dipole_D": -1.28, "next_configuration_eV": 0.98, "starts_tried": 6}, {"distance_Å": 0.3, "screening": 0.131, "electrons": "29 σ, 32 π, 16 δ, 4 φ", "spin": 1, "S²": 0.75, "highest_filled_level_eV": -3.16, "dipole_D": -1.71, "starts_tried": 6}, {"distance_Å": 0.35, "screening": 0.103, "electrons": "29 σ, 32 π, 16 δ, 4 φ", "spin": 1, "S²": 0.75, "highest_filled_level_eV": -3.29, "dipole_D": -1.99, "starts_tried": 6}, {"distance_Å": 0.4, "screening": 0.0817, "electrons": "29 σ, 32 π, 16 δ, 4 φ", "spin": 1, "S²": 0.75, "highest_filled_level_eV": -3.47, "dipole_D": -1.88, "starts_tried": 6}, {"distance_Å": 0.45, "screening": 0.0652, "electrons": "29 σ, 32 π, 16 δ, 4 φ", "spin": 1, "S²": 0.75, "highest_filled_level_eV": -3.59, "dipole_D": -1.68, "starts_tried": 6}, {"distance_Å": 0.5, "screening": 0.0527, "electrons": "29 σ, 32 π, 16 δ, 4 φ", "spin": 1, "S²": 0.75, "highest_filled_level_eV": -3.65, "dipole_D": -1.51, "starts_tried": 8}, {"distance_Å": 0.6, "screening": 0.035, "electrons": "29 σ, 32 π, 16 δ, 4 φ", "spin": 1, "S²": 0.75, "highest_filled_level_eV": -3.8, "dipole_D": -1.22, "starts_tried": 10}, {"distance_Å": 0.7, "screening": 0.0232, "electrons": "29 σ, 32 π, 16 δ, 4 φ", "spin": 1, "S²": 0.75, "highest_filled_level_eV": -4.02, "dipole_D": -0.79, "starts_tried": 15}, {"distance_Å": 0.8, "screening": 0.0153, "electrons": "30 σ, 32 π, 15 δ, 4 φ", "spin": 3, "S²": 3.75, "highest_filled_level_eV": -3.93, "dipole_D": -2.06, "spin_in_other_methods": {"LDA": 1, "ωB97M-V": 1}, "next_configuration_eV": 0.28, "starts_tried": 20}, {"distance_Å": 0.9, "screening": 0.00974, "electrons": "30 σ, 32 π, 15 δ, 4 φ", "spin": 1, "S²": 1.08, "highest_filled_level_eV": -3.51, "dipole_D": 1.13, "spin_in_other_methods": {"Hartree–Fock": 3}, "next_configuration_eV": 0.53, "starts_tried": 15}, {"distance_Å": 1.0, "screening": 0.00594, "electrons": "31 σ, 32 π, 14 δ, 4 φ", "spin": 3, "S²": 3.76, "highest_filled_level_eV": -4.27, "dipole_D": -0.7, "next_configuration_eV": 0.19, "starts_tried": 19}, {"distance_Å": 1.1, "screening": 0.0033, "electrons": "31 σ, 32 π, 14 δ, 4 φ", "spin": 3, "S²": 3.76, "highest_filled_level_eV": -4.61, "dipole_D": 0.24, "next_configuration_eV": 0.72, "starts_tried": 17}, {"distance_Å": 1.2, "screening": 0.00148, "electrons": "31 σ, 32 π, 14 δ, 4 φ", "spin": 3, "S²": 3.76, "highest_filled_level_eV": -4.95, "dipole_D": 1.15, "starts_tried": 29}, {"distance_Å": 1.3, "screening": 0.000231, "electrons": "31 σ, 32 π, 14 δ, 4 φ", "spin": 3, "S²": 3.77, "highest_filled_level_eV": -5.25, "dipole_D": 1.95, "starts_tried": 27}, {"distance_Å": 1.4, "screening": -0.000611, "electrons": "31 σ, 32 π, 14 δ, 4 φ", "spin": 3, "S²": 3.78, "highest_filled_level_eV": -5.5, "dipole_D": 2.6, "starts_tried": 27}, {"distance_Å": 1.5, "screening": -0.00115, "electrons": "31 σ, 32 π, 14 δ, 4 φ", "spin": 3, "S²": 3.79, "highest_filled_level_eV": -5.68, "dipole_D": 3.09, "starts_tried": 25}]}, "convergence_with_the_basis": [{"distance_Å": 0.3, "r²SCAN_eV": {"double_zeta": 2853.9, "triple_zeta": 2837.0, "quadruple_zeta": 2835.2}, "triple_over_quadruple_in_%": 0.1}, {"distance_Å": 0.6, "r²SCAN_eV": {"double_zeta": 384.4, "triple_zeta": 378.1, "quadruple_zeta": 377.3}, "triple_over_quadruple_in_%": 0.2}, {"distance_Å": 1.0, "r²SCAN_eV": {"double_zeta": 39.79, "triple_zeta": 38.49, "quadruple_zeta": 38.17}, "triple_over_quadruple_in_%": 0.8}, {"distance_Å": 1.3, "r²SCAN_eV": {"double_zeta": 1.576, "triple_zeta": 1.149, "quadruple_zeta": 1.073}, "triple_over_quadruple_in_%": 7.1}], "against_VASP": {"about": "How close VASP's PAW files can come. These are other runs than those above: r²SCAN without spin and with Fermi smearing of 0.3 eV, for the pair and its atoms, so that both codes treat spin and occupations alike. The values are free energies. VASP had its PBE-made files, a cubic box of 11 Å and the stated cutoff. Its error is against PySCF with all electrons, and includes those of its frozen cores, its overlapping spheres, its cutoff and its box, and that of PySCF's basis. The box's reached 3.5% in tests with Cs, at 3 eV. VASP's error is given as a percentage only where the all-electron repulsion is over 3 eV. A null is a run that didn't converge or finish, as VASP's may not where its spheres overlap far.", "values": [{"distance_Å": 0.8, "all_electrons_eV": 119.8, "VASP_eV": {"C and Re at 400 eV": 84.81, "C and Re_pv at 400 eV": 126.9, "C_h_GW and Re_sv_GW at 900 eV": 111.1}, "error_in_%": {"C and Re at 400 eV": -29.2, "C and Re_pv at 400 eV": 5.9, "C_h_GW and Re_sv_GW at 900 eV": -7.3}}, {"distance_Å": 0.9, "all_electrons_eV": 66.19, "VASP_eV": {"C and Re at 400 eV": 52.21, "C and Re_pv at 400 eV": 75.82, "C_h_GW and Re_sv_GW at 900 eV": 63.72}, "error_in_%": {"C and Re at 400 eV": -21.1, "C and Re_pv at 400 eV": 14.6, "C_h_GW and Re_sv_GW at 900 eV": -3.7}}, {"distance_Å": 1.0, "all_electrons_eV": 34.52, "VASP_eV": {"C and Re at 400 eV": 29.81, "C and Re_pv at 400 eV": 42.73, "C_h_GW and Re_sv_GW at 900 eV": 34.06}, "error_in_%": {"C and Re at 400 eV": -13.7, "C and Re_pv at 400 eV": 23.8, "C_h_GW and Re_sv_GW at 900 eV": -1.3}}, {"distance_Å": 1.1, "all_electrons_eV": 15.83, "VASP_eV": {"C and Re at 400 eV": 14.93, "C and Re_pv at 400 eV": 21.51, "C_h_GW and Re_sv_GW at 900 eV": 15.86}, "error_in_%": {"C and Re at 400 eV": -5.7, "C and Re_pv at 400 eV": 35.8, "C_h_GW and Re_sv_GW at 900 eV": 0.1}}, {"distance_Å": 1.2, "all_electrons_eV": 4.637, "VASP_eV": {"C and Re at 400 eV": 5.113, "C and Re_pv at 400 eV": 8.11, "C_h_GW and Re_sv_GW at 900 eV": 4.7}, "error_in_%": {"C and Re at 400 eV": 10.2, "C and Re_pv at 400 eV": 74.9, "C_h_GW and Re_sv_GW at 900 eV": 1.4}}, {"distance_Å": 1.3, "all_electrons_eV": -2.057, "VASP_eV": {"C and Re at 400 eV": -1.334, "C and Re_pv at 400 eV": -0.139, "C_h_GW and Re_sv_GW at 900 eV": -2.029}}, {"distance_Å": 1.4, "all_electrons_eV": -5.922, "VASP_eV": {"C and Re at 400 eV": -5.373, "C and Re_pv at 400 eV": -4.974, "C_h_GW and Re_sv_GW at 900 eV": -5.912}}, {"distance_Å": 1.5, "all_electrons_eV": -7.959, "VASP_eV": {"C and Re at 400 eV": -7.63, "C and Re_pv at 400 eV": -7.536, "C_h_GW and Re_sv_GW at 900 eV": -7.952}}, {"distance_Å": 1.6, "all_electrons_eV": -8.815, "VASP_eV": {"C and Re at 400 eV": -8.628, "C and Re_pv at 400 eV": -8.63, "C_h_GW and Re_sv_GW at 900 eV": -8.803}}, {"distance_Å": 1.8, "all_electrons_eV": -8.587, "VASP_eV": {"C and Re at 400 eV": -8.508, "C and Re_pv at 400 eV": -8.529, "C_h_GW and Re_sv_GW at 900 eV": -8.566}}, {"distance_Å": 2.0, "all_electrons_eV": -7.3, "VASP_eV": {"C and Re at 400 eV": -7.253, "C and Re_pv at 400 eV": -7.267, "C_h_GW and Re_sv_GW at 900 eV": -7.279}}]}, "run_times": ["a free atom's levels in PySCF, in r²SCAN and then Hartree–Fock, to choose its frozen core, 2 runs (1 atoms): 2 to 19 s each on 16 vCPUs (AMD EPYC).", "all-electron runs of a free atom in PySCF: a search of its configurations in r²SCAN, and then LDA, PBE0, ωB97M-V, Hartree–Fock, MP2 and CCSD(T), 2 runs (1 atoms): 6 to 132 s each on 16 vCPUs (AMD EPYC).", "all-electron runs of the pair at each distance in PySCF: a search of its configurations in r²SCAN, and then LDA, PBE0, ωB97M-V, Hartree–Fock, MP2 and CCSD(T) (2 atoms): 3,222 s on 32 vCPUs (AMD EPYC).", "a search of the pair's configurations, in all-electron Hartree–Fock in PySCF (2 atoms): 696 s on 16 vCPUs (AMD EPYC).", "all-electron runs of a free atom in PySCF, from each high-spin filling of its s and d orbitals: r²SCAN, LDA, PBE0, ωB97M-V, Hartree–Fock, MP2 and CCSD(T) (1 atoms): 314 s on 16 vCPUs (Intel Xeon).", "all-electron r²SCAN single points without spin in PySCF, of the pair and its atoms (2 atoms): 134 s on 16 vCPUs (AMD EPYC)."]}